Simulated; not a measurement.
{"formula": "Hf3ZrO8", "space_group": "P1", "property": "Seebeck coefficient against doping and temperature", "of": {"carriers": "holes"}, "method": {"name": "Boltzmann equation at a constant relaxation time, on r²SCAN's bands with spin–orbit coupling", "program": "The DFT code and BoltzTraP2 26.3.1"}, "notes": ["BoltzTraP2 interpolated the bands from 438 k-points that symmetry leaves distinct, and misses further points near the edges by about 1 meV.", "Each mass is that of one parabolic band with as many holes and the same conductivity or Seebeck coefficient.", "The values without an axis are for grains of all orientations side by side. In so low a symmetry the axes are the conductivity's principal ones, which are found anew at each doping and temperature.", "While one sign of carrier conducts, the coefficient depends on how the relaxation time changes with energy, and not on its length. The second set of values has scattering in proportion to the density of states, which in doped crystals missed measurements by more, nearly always falling short, and sometimes had the wrong sign.", "Doping only moves the Fermi level in the static crystal's bands, which is crude at 10²¹ per cm³. Phonon drag and polarons are left out, and whether the crystal can be so doped or so heated isn't calculated.", "The remaining notes are on the crystal's structure and ground state.", "The gap in r²SCAN is typically 20 to 30% too narrow, by our tests."], "caution": "Some of these results are doubtful; see the notes after them.", "structure": {"cell": {"a": 5.041, "b": 5.069, "c": 5.256, "alpha": 90.09, "beta": 90.01, "gamma": 90.15}, "sites": [["Hf", "1a", 0, 0, 0], ["Hf", "1a", 0, 0.5007, 0.4353], ["Hf", "1a", 0.5346, 0.5004, 0.9356], ["Zr", "1a", 0.5329, 0.0008, 0.4989], ["O", "1a", 0.1954, 0.1417, 0.3358], ["O", "1a", 0.2008, 0.6429, 0.1035], ["O", "1a", 0.3369, 0.1406, 0.8374], ["O", "1a", 0.3373, 0.6371, 0.6027], ["O", "1a", 0.7301, 0.2514, 0.1981], ["O", "1a", 0.7312, 0.7498, 0.2353], ["O", "1a", 0.8069, 0.2504, 0.7001], ["O", "1a", 0.8076, 0.7491, 0.7367]], "relaxed_in": "r²SCAN", "starting_structure": "an ordered model of a disordered alloy, made by putting other elements into a structure from the Materials Project or the Crystallography Open Database and relaxing it with the learned potential PET-OMat"}, "values": {"net_doping_per_cm3": [1e+18, 1e+19, 1e+20, 1e+21], "seebeck_coefficient_microvolt_per_K": {"300 K": [629, 432, 246, 118], "600 K": [766, 568, 373, 198], "900 K": [832, 634, 437, 247]}, "seebeck_coefficient_with_scattering_by_density_of_states_microvolt_per_K": {"300 K": [542, 345, 157, 35], "600 K": [658, 460, 266, 102], "900 K": [734, 536, 340, 159]}, "seebeck_coefficient_by_axis_microvolt_per_K": {"best conducting": {"300 K": [636, 438, 253, 126], "600 K": [774, 576, 381, 203], "900 K": [831, 633, 436, 243]}, "second": {"300 K": [623, 426, 240, 106], "600 K": [742, 544, 348, 168], "900 K": [805, 607, 409, 220]}, "third": {"300 K": [607, 409, 220, 87], "600 K": [772, 575, 382, 232], "900 K": [893, 695, 499, 319]}}, "conductivity_over_relaxation_time_1e18_per_ohm_m_s": {"300 K": [0.013, 0.13, 1.2, 9.9], "600 K": [0.0097, 0.097, 0.96, 8.7], "900 K": [0.008, 0.08, 0.79, 7.5]}, "conductivity_over_relaxation_time_by_axis_1e18_per_ohm_m_s": {"best conducting": {"300 K": [0.024, 0.24, 2.3, 20], "600 K": [0.02, 0.2, 1.9, 18], "900 K": [0.016, 0.16, 1.6, 16]}, "second": {"300 K": [0.01, 0.1, 0.98, 7.6], "600 K": [0.007, 0.07, 0.68, 5.8], "900 K": [0.005, 0.05, 0.5, 4.5]}, "third": {"300 K": [0.004, 0.039, 0.37, 2.2], "600 K": [0.0026, 0.026, 0.25, 2.2], "900 K": [0.0025, 0.025, 0.25, 2.5]}}, "fermi_level_below_the_valence_band_top_eV": {"300 K": [-0.12, -0.06, 0.0, 0.1], "600 K": [-0.32, -0.2, -0.08, 0.06], "900 K": [-0.55, -0.37, -0.19, 0.0]}, "conductivity_mass_in_electron_masses": {"300 K": [2.2, 2.2, 2.3, 2.8], "600 K": [2.9, 2.9, 2.9, 3.2], "900 K": [3.5, 3.5, 3.6, 3.8]}, "seebeck_mass_in_electron_masses": {"300 K": [2.9, 2.9, 3.1, 4.4], "600 K": [4.1, 4.2, 4.2, 4.7], "900 K": [4.6, 4.6, 4.6, 4.8]}, "highest_power_factor_over_relaxation_time_1e10_W_per_m_K2_s": {"300 K": 14, "600 K": 34, "900 K": 46}, "doping_at_that_power_factor_per_cm3": {"300 K": 1e+21, "600 K": 1e+21, "900 K": 1e+21}, "seebeck_coefficient_at_that_power_factor_microvolt_per_K": {"300 K": 118, "600 K": 198, "900 K": 247}, "gap_of_these_bands_eV": 4.62}, "ground_state": {"method": "r²SCAN", "program": "dft", "energy_above_hull_meV_per_atom": 20, "magnetic_order": "none"}, "notes_on_the_results": {"notes": ["The bands have a gap of 4.62 eV, against a gap of 4.65 eV without spin–orbit coupling.", "Within 0.3 eV of their top, the valence bands have maxima at Γ (one valley), at Γ (one valley, 0.07 eV lower), at the zone-boundary point k = (0.5, 0, 0) (one valley, with one spin, 0.17 eV lower) and at Γ (one valley, 0.21 eV lower). Here k is in the reciprocal axes of the conventional cell. Valleys with a barrier of under 15 meV between them count as one. Where the coupling parts the spins, a valley that is named for a point may lie beside it.", "The highest power factor is sought among the dopings of 10¹⁷ to 10²¹ per cm³ that give the coefficient the carriers' own sign, and leave the Fermi level within 0.5 eV of the gap. At 300, 600 and 900 K it is still rising at one of those limits."], "on_the_method": {"known_error": "In our only tests with gaps over 1 eV in r²SCAN, on three oxides and TiCoSb, whose gaps reach 2.2 eV, it fell short of all 14 measured coefficients, typically by a third."}}, "run_times": {"this_property": ["r²SCAN+SOC single point with band energies, 4 runs (12 atoms, 90 k-points): from 24 s (bands at 20 k-points) to 52 s (bands at 148 k-points) on 16 vCPUs (AMD EPYC), summing to 2.8 min.", "BoltzTraP2, band interpolation and Boltzmann transport (12 atoms, 24 bands, 438 irreducible k-points): 18 s on 4 vCPUs (AMD EPYC).", "BoltzTraP2, band interpolation and search for valleys (12 atoms, 24 bands, 438 irreducible k-points): 8 s on 4 vCPUs (AMD EPYC).", "Together these used 46 vCPU-minutes."]}}